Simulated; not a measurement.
{"formula": "Sn2SiSe4", "space_group": "P2_1/m", "property": "electric field gradients and quadrupole couplings", "method": {"name": "r²SCAN+rVV10", "program": "dft", "known_error": "In our tests on 74 crystals, 83 quadrupole couplings of various elements lay typically 10% from the measured ones, and within 25% four times in five, though small ones can be far off."}, "notes": ["The gradients are for atoms at rest. Vzz is the tensor's principal value of largest size. A site's number counts its element's sites in the structure's order.", "Spin–orbit coupling is left out, which can move the gradients at and beside Sn. In our tests it moved some heavy elements' by next to nothing, and Bi's in Bi₂Se₃ by over half."], "caution": "Some of these results are doubtful; see the notes after them.", "values": {"sites": {"Sn1": {"Vzz_1e21_V_per_m2": 20.5, "asymmetry": 0.69}, "Sn2": {"Vzz_1e21_V_per_m2": -1.73, "asymmetry": 0.7}, "Si": {"Vzz_1e21_V_per_m2": -0.43, "asymmetry": 0.07}, "Se1": {"Vzz_1e21_V_per_m2": 16.3, "asymmetry": 0.56, "Vzz_axis": "towards a neighbouring Si"}, "Se2": {"Vzz_1e21_V_per_m2": -19.8, "asymmetry": 0.87, "Vzz_axis": "along b"}, "Se3": {"Vzz_1e21_V_per_m2": 12.9, "asymmetry": 0.22, "Vzz_axis": "towards a neighbouring Si"}}}, "structure": {"cell": {"a": 6.848, "b": 6.784, "c": 8.562, "beta": 107.53}, "sites": [["Sn", "2e", 0.2137, 0.25, 0.4345], ["Sn", "2e", 0.2822, 0.25, 0.9388], ["Si", "2e", 0.6984, 0.25, 0.2866], ["Se", "2e", 0.8733, 0.25, 0.5577], ["Se", "2e", 0.9237, 0.25, 0.139], ["Se", "4f", 0.4752, 0.5049, 0.2152]], "relaxed_in": "r²SCAN+rVV10", "starting_structure": "a calculated one from the Alexandria database"}, "ground_state": {"method": "r²SCAN+rVV10", "program": "dft", "energy_above_hull_meV_per_atom": 43, "magnetic_order": "none"}, "notes_on_the_results": {"notes": ["By Löwdin's projections, Se1's p orbital along the axis of Vzz holds 1.33 electrons, and the two across it 1.59 each on average; Se2's p orbital along the axis of Vzz holds 1.71 electrons, and the two across it 1.41 each on average; Se3's p orbital along the axis of Vzz holds 1.34 electrons, and the two across it 1.55 each on average. These counts move charge from anions to cations, so they compare only between sites with like neighbours, and to about 0.03 electron. In our tests such counts followed large changes of a gradient, but not always those of about 10%.", "Where the asymmetry is near 1, Vzz's sign and axis say little.", "The remaining notes are on the crystal's structure and ground state.", "Another structure of this formula, one built by analogy with a form of Pb₂SiSe₄, in space group P2_1/c, lies 39 meV per atom below the crystal.", "At its size, the gap in r²SCAN+rVV10 is typically 20 to 40% too narrow, by our tests, and can be under half the real one."]}, "run_times": {"this_property": ["r²SCAN+rVV10 single point with electric field gradients (14 atoms, 96 k-points): 12 s on 16 vCPUs (AMD EPYC).", "r²SCAN+rVV10 single point (14 atoms, 96 k-points): 23 s on 16 vCPUs (AMD EPYC).", "Together these used 9.3 vCPU-minutes."]}}